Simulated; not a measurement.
{"material": "amorphous SiO₂/largely crystalline HfO₂ with an oxide layer of 50% Ga and 50% Lu", "family": "dipole layers between amorphous silica and largely crystalline hafnia", "design": {"dopant": "Ga", "codopant": "Lu", "share": 50}, "added_cations_1e14_per_cm2": {"Ga": 3.63, "Lu": 3.63}, "method": "Learned potentials made this structure. NEP89 quenched the two films, and PET-MAD relaxed them, and then, with every mass set to 25 u, melted the middle of the stack at 5000 K, held it at 3200 K for 4.5 ps, cooled it to 1400 K in 9 ps and then to 100 K, and relaxed it. r²SCAN at 500 eV (PAW, Γ point, dipole correction) then relaxed it for up to 12 steps, towards 0.12 eV/Å. Atoms tagged 0 stayed where the potentials put them, and those tagged 2 moved as one body. The undoped stacks' and crystalline oxides' values were calculated beforehand in the DFT code, with the same PAW files. A threshold shift is the vacuum step of a blank, which is the same stack with a layer of HfO₂, less this stack's.", "check_against_measurements": "This method missed its check: for six elements, differences between mean shifts were 0.32 V off, where 0.25 was allowed and predicting no change gives 0.44. That supports a large change's direction, and not its size. The other quantities are unchecked. No measured shift was compared for Ga. No measured shift was compared for Lu.", "limits": "There is no silicon channel, gate metal or fixed charge, and the layer was put at the interface by hand. The potentials have no explicit long-range electrostatics. PET-MAD's energies favour large dipoles more than r²SCAN's do, so it probably exaggerates differences between layers. The slab's free faces can set its gap. The melt's height is fixed by an assumed volume for each oxide, which the added thickness mostly repeats.", "note": "This is one small glass. Its step scatters from glass to glass by 0.6 to 1.2 V, depending on the layer, so only the mean of many is a prediction. A state's shares are as the DFT code divides it among the atoms, and another division would give other shares.", "zero_of_the_shifts": "The blank only adds HfO₂ to HfO₂, which should shift nothing, yet its vacuum step lies 0.26 ± 0.05 V from that of the stack with no layer, for an unknown cause. So the zero of these shifts is unsure by about that much, and those from the blank were mostly more negative than the measured ones.", "threshold_shift_of_all_cells_V": {"mean": 0.022, "standard_error": 0.071, "cells": 127, "mean_from_the_stack_with_no_layer": 0.288}, "r2SCAN": {"vacuum_step_hafnia_less_silica_eV": -0.098, "slab_gap_eV": 3.187, "highest_filled_state_shares": {"O": 0.95, "Si": 0.0, "Hf": 0.05, "Ga": 0.0, "Lu": 0.0}, "lowest_empty_state_shares": {"O": 0.53, "Si": 0.04, "Hf": 0.25, "Ga": 0.16, "Lu": 0.02}, "threshold_shift_V": -0.878, "largest_force_left_eV_per_angstrom": 0.096, "dopants": {"Ga": {"effective_coordination_number": 4.07, "oxygen_bond_angstrom": 1.874, "share_of_its_oxygens_on_Si": 0.44, "share_of_its_oxygens_on_Hf": 0.62}, "Lu": {"effective_coordination_number": 4.83, "oxygen_bond_angstrom": 2.159, "share_of_its_oxygens_on_Si": 0.69, "share_of_its_oxygens_on_Hf": 0.38}}, "Si_O_Si_bridges": 38, "oxygens_on_one_Si": 20, "O_O_bonds": 0}, "structure_from_the_learned_potentials": {"cell_angstrom": [10.5, 10.5, 29.0], "elements": "O O O O O O Si O Si Si Si O O O O O Si Si Si O O O O O O Si Si Si O O O Si O O O O Si O O O O Si O O O O Si Si O O Si Si O O Si O O O O O Si Si Si Si O O O Si O O O Si O O Hf O O Hf O Hf O O O Hf O Hf O O O O Hf O Hf Hf Hf Hf O O O O O O Hf O O O Hf O Hf O O O O Hf O O Hf Hf O O O Hf O O Hf O Hf O O O Hf Hf O O O Hf Hf O O O O Hf O O Ga O O O O O Ga O O Ga Lu O Lu O O Lu Lu Ga O O", "tags": "10111001101101000101001001100010000101111001000010001111001111100101010121112212222122111221211121121122211112112222121221122112211122122111222111111111111111111111", "positions_angstrom": [[8.047, 2.805, 9.779], [5.072, 6.774, 6.52], [5.008, 6.709, 9.9], [7.399, 5.517, 9.646], [1.865, 8.088, 11.638], [7.881, 7.636, 6.183], [1.552, 8.604, 6.525], [6.816, 7.534, 11.283], [4.18, 5.319, 9.809], [4.148, 9.952, 6.358], [6.109, 8.368, 15.378], [0.978, 5.648, 12.327], [2.979, 3.093, 6.427], [0.928, 1.157, 14.208], [3.766, 5.393, 8.25], [9.77, 1.144, 8.615], [4.413, 2.364, 6.659], [5.455, 7.72, 12.344], [8.202, 1.289, 9.018], [2.635, 3.161, 13.58], [1.189, 4.68, 8.009], [5.832, 3.13, 6.351], [0.32, 9.807, 12.63], [2.469, 7.542, 7.39], [9.342, 5.638, 5.462], [1.692, 6.523, 11.214], [4.342, 0.039, 11.752], [9.357, 4.074, 5.908], [6.7, 7.83, 8.374], [0.802, 9.751, 7.389], [2.963, 5.585, 10.889], [0.252, 5.694, 8.87], [4.373, 0.968, 5.81], [9.897, 6.681, 7.87], [2.63, 5.498, 5.927], [6.28, 8.197, 13.718], [3.447, 0.871, 8.812], [7.973, 9.998, 12.606], [0.703, 9.935, 10.01], [4.836, 4.091, 10.58], [1.088, 6.715, 9.739], [7.42, 2.819, 6.631], [1.883, 1.278, 8.629], [8.378, 4.551, 11.921], [0.444, 3.66, 5.82], [4.423, 2.023, 8.247], [1.805, 4.212, 6.552], [0.62, 0.262, 8.628], [5.721, 0.865, 11.974], [3.784, 10.035, 7.95], [9.432, 7.019, 6.329], [6.34, 7.835, 6.797], [4.679, 8.953, 11.688], [9.868, 4.751, 9.83], [6.582, 6.903, 9.719], [0.898, 8.684, 18.398], [8.34, 2.939, 5.222], [7.462, 1.465, 7.564], [4.697, 6.418, 12.755], [3.697, 0.55, 10.37], [1.25, 2.76, 14.298], [8.363, 4.328, 10.272], [10.101, 4.85, 18.78], [3.541, 6.37, 6.975], [8.438, 3.956, 7.306], [7.62, 0.334, 10.171], [2.795, 9.296, 5.653], [7.309, 0.716, 11.764], [5.598, 9.187, 6.233], [9.72, 8.006, 11.082], [0.24, 7.899, 5.786], [0.498, 8.944, 11.246], [7.826, 3.115, 21.759], [10.083, 0.467, 17.534], [8.943, 6.332, 15.806], [10.355, 3.435, 13.798], [7.825, 10.116, 21.76], [3.987, 1.362, 22.257], [1.663, 2.986, 15.867], [1.322, 6.611, 23.352], [7.87, 1.364, 23.717], [10.354, 6.613, 21.958], [10.353, 3.112, 21.96], [1.303, 1.922, 17.689], [2.617, 4.861, 23.728], [1.322, 3.111, 23.352], [7.155, 7.253, 15.946], [2.005, 8.814, 14.943], [4.22, 1.314, 20.133], [7.869, 4.863, 23.715], [6.576, 3.11, 23.346], [3.438, 8.46, 20.07], [9.239, 4.862, 22.244], [8.039, 0.252, 16.815], [2.701, 6.958, 15.888], [4.914, 1.912, 18.328], [0.176, 1.361, 23.772], [0.885, 5.608, 19.301], [8.186, 1.607, 15.331], [5.43, 1.36, 23.778], [4.471, 8.398, 15.771], [0.642, 7.048, 16.147], [1.322, 10.11, 23.352], [0.175, 4.862, 23.774], [2.576, 6.614, 21.771], [10.315, 3.382, 18.146], [5.083, 5.236, 18.556], [6.039, 3.554, 19.351], [3.862, 3.341, 15.569], [10.352, 10.111, 21.961], [3.372, 6.506, 17.75], [3.063, 2.688, 18.02], [5.1, 10.111, 21.965], [6.576, 6.61, 23.346], [2.617, 1.364, 23.729], [5.429, 8.36, 23.777], [2.472, 6.75, 19.629], [9.24, 1.362, 22.245], [9.474, 8.319, 20.22], [2.574, 3.116, 21.769], [7.827, 6.615, 21.759], [0.588, 9.213, 16.48], [6.362, 6.662, 18.89], [2.617, 8.363, 23.726], [3.989, 8.361, 22.255], [9.213, 6.016, 17.916], [8.166, 7.374, 19.058], [5.429, 4.861, 23.777], [7.868, 8.362, 23.714], [3.242, 5.339, 15.078], [10.226, 10.061, 19.432], [7.908, 2.823, 19.66], [0.175, 8.36, 23.774], [5.1, 3.111, 21.965], [3.387, 0.283, 13.013], [6.576, 10.11, 23.347], [9.24, 8.361, 22.244], [5.306, 3.534, 14.118], [9.304, 6.474, 13.838], [2.039, 0.205, 16.622], [5.101, 6.61, 21.963], [3.987, 4.861, 22.256], [2.574, 10.117, 21.77], [3.774, 5.254, 20.024], [3.168, 10.286, 19.738], [7.114, 1.526, 18.155], [8.952, 4.603, 19.946], [1.482, 0.637, 19.368], [4.554, 1.47, 16.11], [6.543, 9.82, 15.89], [9.92, 4.975, 12.871], [8.368, 9.061, 18.085], [4.344, 10.377, 18.17], [3.893, 10.248, 16.413], [4.075, 4.432, 12.569], [9.414, 9.572, 15.379], [8.44, 7.984, 12.644], [5.088, 4.012, 16.979], [9.14, 1.289, 20.081], [9.358, 0.652, 13.828], [7.401, 3.25, 14.206], [1.869, 10.109, 13.641], [8.047, 1.936, 12.53], [8.296, 4.601, 15.519]]}, "structure_after_r2SCAN": {"cell_angstrom": [10.5, 10.5, 29.0], "elements": "O O O O O O Si O Si Si Si O O O O O Si Si Si O O O O O O Si Si Si O O O Si O O O O Si O O O O Si O O O O Si Si O O Si Si O O Si O O O O O Si Si Si Si O O O Si O O O Si O O Hf O O Hf O Hf O O O Hf O Hf O O O O Hf O Hf Hf Hf Hf O O O O O O Hf O O O Hf O Hf O O O O Hf O O Hf Hf O O O Hf O O Hf O Hf O O O Hf Hf O O O Hf Hf O O O O Hf O O Ga O O O O O Ga O O Ga Lu O Lu O O Lu Lu Ga O O", "tags": "10111001101101000101001001100010000101111001000010001111001111100101010121112212222122111221211121121122211112112222121221122112211122122111222111111111111111111111", "positions_angstrom": [[8.068, 2.807, 9.762], [5.072, 6.774, 6.52], [5.07, 6.678, 9.882], [7.431, 5.497, 9.613], [1.869, 8.069, 11.601], [7.881, 7.636, 6.183], [1.552, 8.604, 6.525], [6.898, 7.533, 11.253], [4.23, 5.302, 9.796], [4.148, 9.952, 6.358], [6.119, 8.372, 15.298], [1.025, 5.594, 12.269], [2.979, 3.093, 6.427], [0.979, 1.092, 14.082], [3.766, 5.393, 8.25], [9.77, 1.144, 8.615], [4.413, 2.364, 6.659], [5.523, 7.714, 12.278], [8.202, 1.289, 9.018], [2.686, 3.077, 13.465], [1.189, 4.68, 8.009], [5.832, 3.13, 6.351], [0.257, 9.696, 12.605], [2.469, 7.542, 7.39], [9.342, 5.638, 5.462], [1.734, 6.499, 11.182], [4.346, -0.034, 11.71], [9.357, 4.074, 5.908], [6.7, 7.83, 8.374], [0.802, 9.751, 7.389], [3.03, 5.605, 10.874], [0.252, 5.694, 8.87], [4.373, 0.968, 5.81], [9.897, 6.681, 7.87], [2.63, 5.498, 5.927], [6.308, 8.265, 13.634], [3.447, 0.871, 8.812], [8.002, 10.029, 12.554], [0.702, 9.917, 9.996], [4.87, 4.056, 10.54], [1.134, 6.697, 9.707], [7.42, 2.819, 6.631], [1.883, 1.278, 8.629], [8.397, 4.552, 11.914], [0.444, 3.66, 5.82], [4.423, 2.023, 8.247], [1.805, 4.212, 6.552], [0.62, 0.262, 8.628], [5.7, 0.818, 11.955], [3.784, 10.035, 7.95], [9.432, 7.019, 6.329], [6.34, 7.835, 6.797], [4.72, 8.897, 11.554], [9.888, 4.741, 9.83], [6.637, 6.893, 9.715], [0.857, 8.713, 18.308], [8.34, 2.939, 5.222], [7.462, 1.465, 7.564], [4.814, 6.397, 12.719], [3.682, 0.533, 10.359], [1.301, 2.69, 14.172], [8.383, 4.321, 10.275], [10.104, 4.888, 18.696], [3.541, 6.37, 6.975], [8.438, 3.956, 7.306], [7.585, 0.336, 10.141], [2.795, 9.296, 5.653], [7.284, 0.716, 11.735], [5.598, 9.187, 6.233], [9.709, 7.94, 11.012], [0.24, 7.899, 5.786], [0.478, 8.886, 11.196], [7.823, 3.159, 21.677], [10.069, 0.489, 17.437], [9.004, 6.346, 15.749], [10.403, 3.335, 13.639], [7.822, 10.16, 21.678], [3.984, 1.405, 22.174], [1.665, 2.941, 15.743], [1.319, 6.654, 23.269], [7.866, 1.407, 23.634], [10.351, 6.656, 21.876], [10.35, 3.156, 21.878], [1.304, 1.936, 17.605], [2.614, 4.905, 23.646], [1.319, 3.154, 23.27], [7.198, 7.259, 15.805], [2.009, 8.758, 14.89], [4.212, 1.335, 20.038], [7.866, 4.907, 23.632], [6.574, 3.154, 23.264], [3.42, 8.484, 19.98], [9.236, 4.905, 22.162], [8.022, 0.271, 16.744], [2.706, 6.921, 15.808], [4.925, 1.893, 18.243], [0.173, 1.405, 23.69], [0.861, 5.66, 19.262], [8.18, 1.623, 15.26], [5.427, 1.404, 23.695], [4.486, 8.354, 15.686], [0.631, 7.028, 16.083], [1.32, 10.154, 23.27], [0.172, 4.906, 23.692], [2.573, 6.658, 21.688], [10.382, 3.456, 18.01], [5.065, 5.232, 18.464], [6.006, 3.554, 19.262], [3.86, 3.306, 15.528], [10.349, 10.154, 21.879], [3.361, 6.47, 17.671], [3.084, 2.697, 17.864], [5.097, 10.155, 21.882], [6.573, 6.654, 23.263], [2.614, 1.408, 23.647], [5.426, 8.404, 23.695], [2.479, 6.757, 19.57], [9.236, 1.405, 22.162], [9.447, 8.37, 20.137], [2.571, 3.159, 21.687], [7.824, 6.658, 21.677], [0.578, 9.218, 16.405], [6.369, 6.631, 18.756], [2.614, 8.407, 23.644], [3.986, 8.404, 22.173], [9.202, 6.047, 17.849], [8.143, 7.405, 18.996], [5.426, 4.904, 23.695], [7.866, 8.406, 23.632], [3.206, 5.309, 14.959], [10.202, 10.104, 19.357], [7.872, 2.858, 19.61], [0.172, 8.403, 23.692], [5.097, 3.154, 21.882], [3.399, 0.13, 12.977], [6.573, 10.153, 23.264], [9.237, 8.404, 22.162], [5.327, 3.544, 14.091], [9.414, 6.482, 13.78], [2.035, 0.194, 16.53], [5.098, 6.654, 21.881], [3.984, 4.904, 22.174], [2.571, 10.161, 21.688], [3.789, 5.275, 19.958], [3.157, 10.305, 19.664], [7.09, 1.517, 18.078], [8.952, 4.599, 19.847], [1.478, 0.661, 19.27], [4.55, 1.437, 16.005], [6.526, 9.829, 15.823], [9.96, 4.954, 12.85], [8.341, 9.07, 17.989], [4.329, 10.368, 18.086], [3.886, 10.223, 16.327], [4.111, 4.423, 12.563], [9.409, 9.583, 15.272], [8.518, 8.033, 12.676], [5.106, 4.011, 16.88], [9.134, 1.339, 19.982], [9.379, 0.708, 13.762], [7.41, 3.27, 14.143], [1.85, 10.005, 13.57], [8.007, 1.96, 12.46], [8.43, 4.6, 15.401]]}, "run_times": ["melt and quench of 2 cells with the learned potential PET-MAD, 64 runs (164 atoms): 2,019 to 6,539 s each on 4 vCPUs (AMD EPYC, Intel Xeon).", "r²SCAN relaxation, 128 runs (164 atoms): 152 to 1,283 s each on 16 vCPUs (AMD EPYC, Intel Xeon).", "HSE06 single point, 3 runs (164 atoms): 629 to 732 s each on 16 vCPUs (AMD EPYC)."]}